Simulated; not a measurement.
{"material": "amorphous Y₀.₇Zr₀.₃O₁.₆₅ on Si", "family": "amorphous insulators on silicon, germanium and other cubic channels", "design": {"channel": "Si", "host": "Y", "guest": "Zr", "share": 0.3, "nitrogen": 0}, "what": "one periodic stack of amorphous Y₀.₇Zr₀.₃O₁.₆₅ and Si(001), with two interfaces", "formula": "Y28Zr12O82Si88", "method": "A stack is periodic, with two abrupt interfaces on Si(001), and has no native oxide, interlayer, hydrogen or fixed charge. The insulator has just enough extra anions to take the electrons of the faces' cut bonds. The insulator was melted and quenched between the faces by the learned potential PET-MAD, with every mass set to 25 u, under restraints that keep the channel whole, its back bonds free of anions, the anions apart and the film unpolarised. Then r²SCAN relaxed it for up to about eight steps at one k-point, with the channel's inner planes held, and lined up the two sides by the potentials at their atoms. The insulator's edges are medians over 6 cells of the glass alone, which PET-MAD quenched and r²SCAN relaxed. They are from PBE0 with 1/ε∞ of exact exchange, in one snapshot of PET-MAD's zero-point and 300 K vibrations. The channel's edges are HSE06's at r²SCAN's lattice, with the valence edge raised as spin–orbit coupling raises r²SCAN's. The code is our DFT code, but for the channel's lattice and spin–orbit shift and the glass's ε∞, which are VASP's.", "check_against_measurements": {"summary": "This method failed its check, against internal photoemission from one group on 12 channels and photoemission from seven groups on silicon. Between channels, a change in the insulator's conduction edge over the channel's valence edge was 0.68 eV off (root mean square), where 0.5 was allowed and predicting no change gives 0.70. A change of insulator was 0.69 eV off for electrons, against 0.64, and 0.87 for holes, against 0.92. Without silica, both were about twice as far off as predicting no change. Against internal photoemission, the conduction edges of insulators other than silica lay 0.5 eV too low on silicon, on average, and 0.5 eV too high on germanium. Barriers for holes were 0.7 eV too high on average, and Al₂O₃'s and HfO₂'s on silicon 0.9 to 2.3 eV too high. Nine of the alloy channels weren't compared, SiGe among them. The channel's gap, which the barrier for electrons subtracts, is unchecked, as are the density, the permittivity and the bonds.", "properties": {}}, "caveats": ["The potential feels no long-range field, and it sets where the ions near the interface end up, and so the interface's dipole. Melting eight pairs again in r²SCAN moved their mean barriers by up to 0.7 eV, and the standard errors leave that out.", "A stack has a gap if r²SCAN gives it over 0.3 eV at its one k-point. The others are averaged in, and the mean is unsound if they are the majority.", "By our own rule, a cell is partly crystallised if its cations' strongest Bragg peak is over half a perfect crystal's. Glassy ones have 0.15 to 0.4 of it, and some lie between.", "The hybrid's gaps of these glasses can miss those of real films by about 2 eV either way. Silica's is 9.9 eV against a measured 8.9 (Afanas'ev and Stesmans, 2000)."], "against_photoemission": "This very pair wasn't compared. In the check's Y₂O₃ on Si, the insulator's conduction edge over the channel's valence edge is 0.13 eV below the median of 2 series of measurements (whose values span 0.4 eV), and the barrier for holes is 0.14 eV below the median of 2 series of measurements (whose values span 0.8 eV). This design may miss by another amount.", "this_stack": {"electron_barrier_ev": 1.947, "hole_barrier_ev": 2.968, "r2scan_gap_at_one_k_point_ev": 1.352}, "mean_of_all_stacks": {"electron_barrier_ev": 1.788, "hole_barrier_ev": 3.127, "percent_with_a_gap": 100.0}, "partly_crystallised": false, "strongest_bragg_peak_of_the_cations": 0.474, "mean_atom_of_the_channel_faces": {"bonds_to_insulator_anions": 1.938, "bonds_to_insulator_cations": 0.0, "bonds_along_the_face": 0.125, "share_with_under_four_bonds": 0.0}, "largest_force_left_ev_angstrom": 0.017, "quench_ps": 13.8, "structure_from_learned_potential": {"lattice_angstrom": [[10.88, 0.0, 0.0], [0.0, 10.88, 0.0], [0.0, 0.0, 30.36]], "sites_fractional": [["Si", 0.9463, 0.9418, 0.447], ["Si", 0.2843, 0.269, 0.4518], ["Si", 0.0557, 0.4941, 0.4543], ["Si", 0.232, 0.7255, 0.4477], ["Si", 0.5327, 0.0269, 0.4514], ["Si", 0.7323, 0.2419, 0.4508], ["Si", 0.4782, 0.4907, 0.449], ["Si", 0.7763, 0.8022, 0.4391], ["Si", 0.1408, 0.3679, 0.4023], ["Si", 0.3843, 0.1263, 0.4064], ["Si", 0.1169, 0.8686, 0.4055], ["Si", 0.3738, 0.6252, 0.4015], ["Si", 0.6204, 0.3772, 0.4052], ["Si", 0.8773, 0.1249, 0.4086], ["Si", 0.6226, 0.8916, 0.3995], ["Si", 0.8602, 0.6337, 0.4034], ["Si", 0.0009, 0.2479, 0.3609], ["Si", 0.2496, 0.9997, 0.3621], ["Si", 0.9994, 0.7459, 0.3582], ["Si", 0.2517, 0.5008, 0.3567], ["Si", 0.5008, 0.2504, 0.3587], ["Si", 0.7558, 0.0094, 0.3575], ["Si", 0.5009, 0.7532, 0.3585], ["Si", 0.7459, 0.4985, 0.3591], ["Si", 0.125, 0.125, 0.3136], ["Si", 0.375, 0.375, 0.3136], ["Si", 0.125, 0.625, 0.3136], ["Si", 0.375, 0.875, 0.3136], ["Si", 0.625, 0.125, 0.3136], ["Si", 0.875, 0.375, 0.3136], ["Si", 0.625, 0.625, 0.3136], ["Si", 0.875, 0.875, 0.3136], ["Si", 0.0, 0.0, 0.2688], ["Si", 0.25, 0.25, 0.2688], ["Si", 0.0, 0.5, 0.2688], ["Si", 0.25, 0.75, 0.2688], ["Si", 0.5, 0.0, 0.2688], ["Si", 0.75, 0.25, 0.2688], ["Si", 0.5, 0.5, 0.2688], ["Si", 0.75, 0.75, 0.2688], ["Si", 0.125, 0.375, 0.224], ["Si", 0.375, 0.125, 0.224], ["Si", 0.125, 0.875, 0.224], ["Si", 0.375, 0.625, 0.224], ["Si", 0.625, 0.375, 0.224], ["Si", 0.875, 0.125, 0.224], ["Si", 0.625, 0.875, 0.224], ["Si", 0.875, 0.625, 0.224], ["Si", 0.0, 0.25, 0.1792], ["Si", 0.25, 0.0, 0.1792], ["Si", 0.0, 0.75, 0.1792], ["Si", 0.25, 0.5, 0.1792], ["Si", 0.5, 0.25, 0.1792], ["Si", 0.75, 0.0, 0.1792], ["Si", 0.5, 0.75, 0.1792], ["Si", 0.75, 0.5, 0.1792], ["Si", 0.125, 0.125, 0.1344], ["Si", 0.375, 0.375, 0.1344], ["Si", 0.125, 0.625, 0.1344], ["Si", 0.375, 0.875, 0.1344], ["Si", 0.625, 0.125, 0.1344], ["Si", 0.875, 0.375, 0.1344], ["Si", 0.625, 0.625, 0.1344], ["Si", 0.875, 0.875, 0.1344], ["Si", 0.0016, 0.9981, 0.0905], ["Si", 0.2483, 0.2492, 0.0889], ["Si", 0.0026, 0.5012, 0.0879], ["Si", 0.2482, 0.7507, 0.0882], ["Si", 0.5054, 0.9969, 0.0883], ["Si", 0.7466, 0.2492, 0.091], ["Si", 0.4977, 0.5058, 0.0898], ["Si", 0.7504, 0.7457, 0.0865], ["Si", 0.1222, 0.3715, 0.0423], ["Si", 0.3817, 0.1275, 0.0458], ["Si", 0.128, 0.8828, 0.0432], ["Si", 0.3708, 0.6243, 0.0424], ["Si", 0.6244, 0.3789, 0.0481], ["Si", 0.8664, 0.1152, 0.0485], ["Si", 0.6245, 0.8689, 0.0395], ["Si", 0.8799, 0.6225, 0.0398], ["Si", 0.9714, 0.2519, 0.0053], ["Si", 0.2757, 0.9959, 0.9989], ["Si", 0.988, 0.7747, 0.9981], ["Si", 0.2725, 0.4728, 0.9982], ["Si", 0.4884, 0.2702, 0.0024], ["Si", 0.7722, 0.979, 0.9975], ["Si", 0.4669, 0.7722, 0.9959], ["Si", 0.7724, 0.4653, 0.0011], ["Zr", 0.7562, 0.9221, 0.8914], ["O", 0.1736, 0.722, 0.5727], ["O", 0.7432, 0.8461, 0.707], ["Y", 0.5336, 0.5219, 0.7143], ["Y", 0.7727, 0.0685, 0.7187], ["Y", 0.8759, 0.1473, 0.8246], ["O", 0.8897, 0.8857, 0.9813], ["O", 0.7765, 0.307, 0.4969], ["O", 0.1401, 0.744, 0.6707], ["O", 0.8442, 0.6681, 0.5674], ["Zr", 0.0202, 0.4691, 0.8044], ["O", 0.7225, 0.5419, 0.7577], ["O", 0.0011, 0.5952, 0.7558], ["O", 0.2367, 0.0924, 0.7313], ["O", 0.2865, 0.7899, 0.4917], ["O", 0.0501, 0.7488, 0.9495], ["O", 0.6283, 0.2606, 0.8483], ["Zr", 0.4001, 0.0948, 0.699], ["O", 0.268, 0.3344, 0.5752], ["O", 0.3646, 0.2015, 0.8158], ["Y", 0.8599, 0.4918, 0.5336], ["Zr", 0.5561, 0.8505, 0.706], ["O", 0.9628, 0.9264, 0.5013], ["Y", 0.3442, 0.1321, 0.566], ["O", 0.3351, 0.4776, 0.8219], ["O", 0.6353, 0.8003, 0.5686], ["Y", 0.719, 0.2212, 0.5607], ["Y", 0.4912, 0.7632, 0.517], ["O", 0.8848, 0.3511, 0.8016], ["O", 0.4896, 0.7353, 0.9436], ["Y", 0.1507, 0.8951, 0.5408], ["O", 0.5198, 0.7721, 0.647], ["O", 0.355, 0.153, 0.6383], ["Y", 0.2556, 0.5392, 0.5612], ["O", 0.7178, 0.0172, 0.8404], ["Y", 0.9617, 0.0554, 0.6152], ["O", 0.9295, 0.9153, 0.8725], ["O", 0.3649, 0.8793, 0.9843], ["O", 0.3232, 0.5332, 0.734], ["O", 0.8718, 0.201, 0.6761], ["O", 0.9962, 0.6318, 0.8491], ["Zr", 0.6869, 0.3765, 0.8003], ["Zr", 0.0842, 0.6005, 0.9074], ["O", 0.9366, 0.5722, 0.671], ["O", 0.0023, 0.4638, 0.9364], ["O", 0.9177, 0.555, 0.4473], ["O", 0.831, 0.7625, 0.7807], ["Y", 0.284, 0.1107, 0.8758], ["O", 0.1129, 0.433, 0.8618], ["O", 0.5881, 0.027, 0.6718], ["O", 0.9746, 0.868, 0.5865], ["O", 0.2328, 0.2029, 0.496], ["O", 0.2408, 0.5493, 0.6325], ["Y", 0.0597, 0.9803, 0.9233], ["Y", 0.9146, 0.3789, 0.6385], ["O", 0.5593, 0.2199, 0.9602], ["Y", 0.1697, 0.9015, 0.715], ["O", 0.3802, 0.3704, 0.9908], ["O", 0.3892, 0.2825, 0.713], ["O", 0.9449, 0.0703, 0.7638], ["Y", 0.5469, 0.0963, 0.8128], ["Y", 0.3217, 0.3592, 0.6473], ["O", 0.5285, 0.5763, 0.488], ["O", 0.4939, 0.4396, 0.9046], ["O", 0.74, 0.4204, 0.5861], ["Y", 0.3216, 0.761, 0.6276], ["O", 0.2586, 0.65, 0.8804], ["Y", 0.0914, 0.2745, 0.547], ["O", 0.1035, 0.352, 0.6719], ["Y", 0.6064, 0.6012, 0.9069], ["Y", 0.3374, 0.6644, 0.7924], ["O", 0.0149, 0.4784, 0.5816], ["Y", 0.0621, 0.1902, 0.7177], ["Zr", 0.3215, 0.4494, 0.8882], ["O", 0.0758, 0.1304, 0.8712], ["O", 0.0447, 0.018, 0.6771], ["Zr", 0.8238, 0.6586, 0.7193], ["O", 0.1475, 0.6089, 0.4682], ["O", 0.472, 0.7235, 0.8458], ["O", 0.1392, 0.3639, 0.7668], ["O", 0.5247, 0.3945, 0.7709], ["O", 0.7099, 0.1884, 0.7717], ["O", 0.2397, 0.5243, 0.9493], ["O", 0.3766, 0.3855, 0.4671], ["Y", 0.6075, 0.5985, 0.6102], ["O", 0.7346, 0.7813, 0.4904], ["O", 0.9198, 0.2364, 0.583], ["Zr", 0.3726, 0.8179, 0.8907], ["O", 0.3554, 0.9045, 0.6871], ["O", 0.3581, 0.9223, 0.5784], ["O", 0.1809, 0.7899, 0.7775], ["O", 0.2493, 0.2879, 0.906], ["O", 0.4245, 0.6423, 0.5722], ["O", 0.448, 0.9802, 0.871], ["Zr", 0.0414, 0.2988, 0.9059], ["Y", 0.6633, 0.6891, 0.8088], ["O", 0.7682, 0.0146, 0.5801], ["O", 0.2097, 0.9038, 0.8815], ["O", 0.8668, 0.2598, 0.8888], ["O", 0.5165, 0.7101, 0.7522], ["O", 0.5161, 0.9989, 0.7505], ["O", 0.7149, 0.4964, 0.9529], ["O", 0.4917, 0.47, 0.647], ["O", 0.0222, 0.1817, 0.9614], ["O", 0.635, 0.1328, 0.4673], ["O", 0.2351, 0.0496, 0.9518], ["Y", 0.002, 0.7976, 0.8127], ["O", 0.0353, 0.4145, 0.4985], ["Zr", 0.3337, 0.3443, 0.7742], ["Y", 0.1367, 0.5475, 0.7006], ["Y", 0.678, 0.3089, 0.9138], ["O", 0.8541, 0.3408, 0.9907], ["O", 0.1313, 0.0817, 0.5703], ["O", 0.5407, 0.1466, 0.5713], ["Zr", 0.8122, 0.8452, 0.5488], ["Y", 0.5666, 0.9655, 0.6034], ["O", 0.6903, 0.6093, 0.6764], ["Y", 0.0138, 0.6776, 0.6129], ["O", 0.6826, 0.5155, 0.8463], ["O", 0.4885, 0.9584, 0.4949], ["O", 0.7076, 0.7565, 0.8788], ["O", 0.7314, 0.0214, 0.9482]]}, "structure_after_r2scan": {"lattice_angstrom": [[10.88, 0.0, 0.0], [0.0, 10.88, 0.0], [0.0, 0.0, 30.36]], "sites_fractional": [["Si", 0.9471, 0.9401, 0.4465], ["Si", 0.2849, 0.2717, 0.4516], ["Si", 0.0581, 0.4943, 0.4544], ["Si", 0.2337, 0.726, 0.4472], ["Si", 0.5324, 0.0277, 0.4511], ["Si", 0.7332, 0.2404, 0.4506], ["Si", 0.4778, 0.4928, 0.4488], ["Si", 0.7767, 0.8037, 0.4389], ["Si", 0.1405, 0.3682, 0.402], ["Si", 0.3839, 0.1276, 0.4065], ["Si", 0.1179, 0.8685, 0.4051], ["Si", 0.3747, 0.626, 0.4011], ["Si", 0.6213, 0.3775, 0.4059], ["Si", 0.878, 0.1242, 0.4088], ["Si", 0.6218, 0.8911, 0.3993], ["Si", 0.8599, 0.6324, 0.4045], ["Si", 0.0008, 0.2476, 0.3606], ["Si", 0.2502, 0.0002, 0.3618], ["Si", 0.9983, 0.7442, 0.3585], ["Si", 0.252, 0.5011, 0.3565], ["Si", 0.5015, 0.2511, 0.3588], ["Si", 0.7558, 0.0092, 0.3574], ["Si", 0.5011, 0.7531, 0.358], ["Si", 0.7468, 0.4984, 0.3594], ["Si", 0.125, 0.125, 0.3136], ["Si", 0.375, 0.375, 0.3136], ["Si", 0.125, 0.625, 0.3136], ["Si", 0.375, 0.875, 0.3136], ["Si", 0.625, 0.125, 0.3136], ["Si", 0.875, 0.375, 0.3136], ["Si", 0.625, 0.625, 0.3136], ["Si", 0.875, 0.875, 0.3136], ["Si", 0.0, 0.0, 0.2688], ["Si", 0.25, 0.25, 0.2688], ["Si", 0.0, 0.5, 0.2688], ["Si", 0.25, 0.75, 0.2688], ["Si", 0.5, 0.0, 0.2688], ["Si", 0.75, 0.25, 0.2688], ["Si", 0.5, 0.5, 0.2688], ["Si", 0.75, 0.75, 0.2688], ["Si", 0.125, 0.375, 0.224], ["Si", 0.375, 0.125, 0.224], ["Si", 0.125, 0.875, 0.224], ["Si", 0.375, 0.625, 0.224], ["Si", 0.625, 0.375, 0.224], ["Si", 0.875, 0.125, 0.224], ["Si", 0.625, 0.875, 0.224], ["Si", 0.875, 0.625, 0.224], ["Si", 0.0, 0.25, 0.1792], ["Si", 0.25, 0.0, 0.1792], ["Si", 0.0, 0.75, 0.1792], ["Si", 0.25, 0.5, 0.1792], ["Si", 0.5, 0.25, 0.1792], ["Si", 0.75, 0.0, 0.1792], ["Si", 0.5, 0.75, 0.1792], ["Si", 0.75, 0.5, 0.1792], ["Si", 0.125, 0.125, 0.1344], ["Si", 0.375, 0.375, 0.1344], ["Si", 0.125, 0.625, 0.1344], ["Si", 0.375, 0.875, 0.1344], ["Si", 0.625, 0.125, 0.1344], ["Si", 0.875, 0.375, 0.1344], ["Si", 0.625, 0.625, 0.1344], ["Si", 0.875, 0.875, 0.1344], ["Si", 0.0007, 0.9985, 0.0906], ["Si", 0.248, 0.2494, 0.089], ["Si", 0.0022, 0.5011, 0.0881], ["Si", 0.2484, 0.7511, 0.0884], ["Si", 0.5041, 0.9975, 0.0886], ["Si", 0.7456, 0.2504, 0.0913], ["Si", 0.4974, 0.5058, 0.0898], ["Si", 0.7495, 0.7464, 0.0868], ["Si", 0.1212, 0.3713, 0.0424], ["Si", 0.3804, 0.1272, 0.0458], ["Si", 0.1275, 0.883, 0.0435], ["Si", 0.3698, 0.6244, 0.0423], ["Si", 0.6229, 0.3785, 0.0479], ["Si", 0.8647, 0.1159, 0.049], ["Si", 0.6231, 0.8699, 0.0398], ["Si", 0.8783, 0.6228, 0.0401], ["Si", 0.9694, 0.2525, 0.006], ["Si", 0.2734, 0.9955, 0.9992], ["Si", 0.9871, 0.7753, 0.9992], ["Si", 0.2715, 0.472, 0.9985], ["Si", 0.4871, 0.2698, 0.0023], ["Si", 0.7714, 0.98, 0.9983], ["Si", 0.4652, 0.7735, 0.9964], ["Si", 0.7704, 0.4662, 0.0013], ["Zr", 0.7508, 0.9219, 0.8916], ["O", 0.1768, 0.7179, 0.572], ["O", 0.7401, 0.8387, 0.7081], ["Y", 0.5331, 0.5236, 0.7146], ["Y", 0.7772, 0.0681, 0.7195], ["Y", 0.8685, 0.1476, 0.8267], ["O", 0.8896, 0.8873, 0.9831], ["O", 0.7797, 0.3042, 0.497], ["O", 0.1423, 0.7417, 0.67], ["O", 0.8495, 0.6653, 0.5653], ["Zr", 0.0198, 0.4695, 0.8048], ["O", 0.7215, 0.5416, 0.7581], ["O", 0.9988, 0.5891, 0.7547], ["O", 0.2319, 0.0879, 0.7301], ["O", 0.2879, 0.7898, 0.4915], ["O", 0.0465, 0.7491, 0.9501], ["O", 0.6334, 0.2583, 0.8482], ["Zr", 0.3975, 0.0926, 0.6996], ["O", 0.2698, 0.331, 0.5758], ["O", 0.3619, 0.2035, 0.8163], ["Y", 0.8632, 0.4872, 0.5337], ["Zr", 0.5532, 0.8512, 0.7075], ["O", 0.9654, 0.9237, 0.5009], ["Y", 0.3482, 0.1287, 0.5659], ["O", 0.3337, 0.4791, 0.8225], ["O", 0.6385, 0.7972, 0.57], ["Y", 0.7222, 0.2178, 0.5612], ["Y", 0.4917, 0.766, 0.5179], ["O", 0.8841, 0.3513, 0.8023], ["O", 0.4914, 0.7363, 0.9444], ["Y", 0.1518, 0.8912, 0.5401], ["O", 0.5208, 0.7647, 0.6493], ["O", 0.3567, 0.1492, 0.6382], ["Y", 0.2605, 0.5362, 0.561], ["O", 0.711, 0.0119, 0.8392], ["Y", 0.9655, 0.0509, 0.6154], ["O", 0.9245, 0.9231, 0.8728], ["O", 0.3621, 0.8791, 0.9834], ["O", 0.3228, 0.5343, 0.7348], ["O", 0.8721, 0.2051, 0.6783], ["O", 0.9976, 0.6343, 0.8488], ["Zr", 0.6867, 0.3767, 0.7997], ["Zr", 0.0825, 0.6013, 0.9078], ["O", 0.9398, 0.5714, 0.6702], ["O", 0.0004, 0.4655, 0.9371], ["O", 0.9187, 0.5537, 0.448], ["O", 0.835, 0.7603, 0.7812], ["Y", 0.2788, 0.1106, 0.876], ["O", 0.1118, 0.4345, 0.8629], ["O", 0.5891, 0.0236, 0.6734], ["O", 0.9784, 0.8649, 0.5864], ["O", 0.2345, 0.2046, 0.496], ["O", 0.2409, 0.5461, 0.6322], ["Y", 0.0556, 0.9813, 0.9249], ["Y", 0.914, 0.378, 0.6392], ["O", 0.5559, 0.2188, 0.9596], ["Y", 0.1668, 0.8979, 0.715], ["O", 0.3795, 0.3705, 0.9903], ["O", 0.3849, 0.2791, 0.7137], ["O", 0.9426, 0.0731, 0.766], ["Y", 0.5428, 0.098, 0.813], ["Y", 0.3201, 0.3554, 0.6477], ["O", 0.5265, 0.5797, 0.488], ["O", 0.4922, 0.4387, 0.9041], ["O", 0.7429, 0.4169, 0.5864], ["Y", 0.324, 0.7567, 0.6281], ["O", 0.2592, 0.6507, 0.881], ["Y", 0.0939, 0.2721, 0.5474], ["O", 0.1043, 0.3497, 0.6727], ["Y", 0.6036, 0.6019, 0.9065], ["Y", 0.3368, 0.6659, 0.7938], ["O", 0.0163, 0.4735, 0.5821], ["Y", 0.0599, 0.1904, 0.7198], ["Zr", 0.3192, 0.4492, 0.8887], ["O", 0.0728, 0.132, 0.8722], ["O", 0.0319, 0.0124, 0.6799], ["Zr", 0.8251, 0.6557, 0.7194], ["O", 0.1492, 0.6099, 0.4676], ["O", 0.4732, 0.7238, 0.8475], ["O", 0.1386, 0.3624, 0.7677], ["O", 0.5237, 0.394, 0.7705], ["O", 0.7071, 0.1881, 0.7712], ["O", 0.2373, 0.5238, 0.9495], ["O", 0.376, 0.3884, 0.4677], ["Y", 0.6084, 0.5943, 0.6107], ["O", 0.7323, 0.7889, 0.4904], ["O", 0.9226, 0.2319, 0.584], ["Zr", 0.3688, 0.818, 0.892], ["O", 0.3543, 0.9015, 0.687], ["O", 0.3655, 0.9174, 0.5786], ["O", 0.1779, 0.7887, 0.7778], ["O", 0.2476, 0.2879, 0.9068], ["O", 0.4266, 0.6403, 0.5728], ["O", 0.4424, 0.9794, 0.8709], ["Zr", 0.0397, 0.2998, 0.9068], ["Y", 0.6653, 0.6905, 0.8093], ["O", 0.7717, 0.0116, 0.5812], ["O", 0.2045, 0.9027, 0.8826], ["O", 0.865, 0.261, 0.8903], ["O", 0.516, 0.7106, 0.7537], ["O", 0.507, 0.9986, 0.7514], ["O", 0.7117, 0.4972, 0.9532], ["O", 0.4901, 0.4676, 0.6477], ["O", 0.0196, 0.1828, 0.9619], ["O", 0.6364, 0.1315, 0.4675], ["O", 0.2319, 0.051, 0.9523], ["Y", 0.0014, 0.804, 0.8146], ["O", 0.0415, 0.4158, 0.4992], ["Zr", 0.3328, 0.3465, 0.7747], ["Y", 0.1371, 0.5462, 0.7005], ["Y", 0.6756, 0.3104, 0.9143], ["O", 0.8526, 0.3417, 0.9913], ["O", 0.1357, 0.0775, 0.5706], ["O", 0.5451, 0.1423, 0.5725], ["Zr", 0.8143, 0.8428, 0.5488], ["Y", 0.5695, 0.9623, 0.605], ["O", 0.6954, 0.5991, 0.6759], ["Y", 0.017, 0.6727, 0.612], ["O", 0.6801, 0.5147, 0.846], ["O", 0.4863, 0.9608, 0.4949], ["O", 0.7131, 0.7533, 0.8792], ["O", 0.7318, 0.0215, 0.9485]]}, "definitions": "The barrier for holes is the channel's valence edge less the insulator's, and that for electrons is the insulator's conduction edge less the channel's. By our own rule, the glass's valence edge passes over one filled level for every 20 anions, which in oxides usually puts it 0.2 to 0.7 eV under the highest, and with nitrogen can put it further. Its conduction edge passes over up to as many empty levels that are spread over fewer than ten atoms.", "run_times": ["r²SCAN and HSE06 on the channel's crystal in our DFT code (8 atoms): 26 s on 16 vCPUs (Intel Xeon).", "melt, quench and vibrations of the glass with PET-MAD, 6 runs (98 atoms): 1,967 to 2,085 s each on 4 vCPUs (AMD EPYC).", "r²SCAN relaxation of the glass in our DFT code, 6 runs (98 atoms): 103 to 769 s each on 16 vCPUs (AMD EPYC, Intel Xeon).", "levels of the glass in our DFT code, once with HSE06 and twice with dielectric-dependent PBE0, 6 runs (98 atoms): 238 to 758 s each on 16 vCPUs (AMD EPYC, Intel Xeon).", "melt and quench of the insulator on the channel with PET-MAD, 10 runs (210 atoms): 757 to 1,905 s each on 16 vCPUs (AMD EPYC, Intel Xeon).", "r²SCAN relaxation of the stack in our DFT code, 10 runs (210 atoms): 91 to 333 s each on 16 vCPUs (AMD EPYC, Intel Xeon)."]}